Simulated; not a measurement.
{"formula": "RbBF4", "space_group": "Pnma", "property": "band gap under pressure", "method": {"name": "r²SCAN, from cells of slightly less and more volume with the shape and atoms relaxed, at 0 K", "program": "our DFT code", "known_error": "In our tests of r²SCAN on nine mostly stiff crystals without moments, the gap's dE/d ln V was on average 1.0 eV from the measured one and its dE/dP 7 meV per GPa, though a soft crystal's error per GPa can be many times that."}, "notes": ["The remaining notes are on the crystal's structure and ground state.", "The gap of a halide in r²SCAN is typically 25 to 35% too narrow, by our tests."], "caution": "The crystal's structure or ground state is in some doubt; see the notes after the results.", "values": {"gap_slope_with_pressure_meV_per_GPa": 248, "gap_slope_with_log_volume_eV": -5.0, "least_direct_gap_slope_with_log_volume_eV": -5.24, "hydrostatic_bulk_modulus_GPa": 20.2}, "structure": {"cell": {"a": 9.089, "b": 5.514, "c": 7.246}, "sites": [["Rb", "4c", 0.1858, 0.25, 0.1601], ["B", "4c", 0.0617, 0.25, 0.6934], ["F", "4c", 0.173, 0.25, 0.5599], ["F", "4c", 0.4228, 0.25, 0.8882], ["F", "8d", 0.0772, 0.0428, 0.8057]], "relaxed_in": "r²SCAN", "starting_structure": "a calculated one from the Materials Project"}, "ground_state": {"method": "r²SCAN", "program": "our DFT code", "energy_above_hull_meV_per_atom": 0, "band_gap_eV": 8.95, "magnetic_order": "none"}, "notes_on_the_results": {"notes": ["With 2% less and more volume (steps of 0.02 in ln V), and the shape and atoms relaxed, the pressure changes by +0.43 and −0.38 GPa, which is a bulk modulus of 20.2 GPa. Each 1% of volume changes a by 0.27%, b by 0.37% and c by 0.37%.", "The r²SCAN gap changes by +100 meV when squeezed and by −100 meV when stretched, so dE/d ln V is −5.00 eV and dE/dP is 248.0 meV per GPa.", "The least direct gap changes by +101 meV when squeezed and by −109 meV when stretched, so its dE/d ln V is −5.24 eV and its dE/dP is 259.8 meV per GPa.", "The remaining notes are on the crystal's structure and ground state.", "Only estimates put some other structures of this formula higher, so one may still be lower. They rest partly on a stored DFT result in ABINIT's r²SCAN, shifted by a fit to the scale of our DFT code's r²SCAN, and partly on a structure that a learned potential relaxed, and DFT didn't."]}, "run_times": {"this_property": ["Our DFT code, r²SCAN relaxation in a fixed cell, 8 runs (24 atoms, 120 k-points): from 13 s (2 steps) to 27 s (6 steps) on 16 vCPUs (AMD EPYC), summing to 2.7 min.", "Our DFT code, r²SCAN single point with band energies, 3 runs (24 atoms, bands at 30 k-points): from 7 s (36 k-points) to 7 s (24 k-points) on 16 vCPUs (AMD EPYC), summing to 21 s.", "Together these used 48 vCPU-minutes."]}}